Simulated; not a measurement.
{"material": "P4₂/mnm IrO₂(110) on P6/mmm LaGa₂(10-12)", "family": "joints between two conductors", "design": {"substrate": "LaGa2", "film": "IrO2", "fit": 1}, "method": "One abrupt interface between two stoichiometric slabs in vacuum, at 0 K, with the film strained to the substrate. Indices are on the axes of each space group's standard setting. Each crystal was relaxed beforehand in r²SCAN+rVV10 in VASP. The learned potential PET-MAD ranked its faces and endings, and with D3 chose the arrangement, and but for magnetic metals and some other magnets set the film's thinning and inner displacements and each slab's far face, which DFT holds as they are. r²SCAN+rVV10 in our DFT code (PAW, 480 eV, dipole correction) relaxed up to 6 Å on each side of the interface, and the same atoms of each slab alone, for up to three pairs of endings. The values are those of the pair with the highest work of separation less the cost of its two cuts, which is the potential's less what the bare slabs gain in DFT.", "check_against_measurements": {"summary": "The works were compared with published values for 30 pairs. The 6 pairs of solid elements, whose values rest on estimated surface energies, were 0.27 J/m² off (root mean square), but the 24 of a metal on a carbide, nitride or boride, mostly measured as liquid drops and then raised by 28% (the median by which the solid metals' calculated surface energies exceed their liquids' measured surface tensions), were 1.3 J/m² too high on average, and their differences hardly beat predicting none (1.15 against 1.26 J/m²). The work functions of 41 faces, nearly all of elements, were 0.31 eV off, and 0.11 eV too low on average. Works between other compounds, and the distance, are unchecked. About a fifth of the library was added after this comparison: most of its magnets, ordered alloys and semimetals, every crystal of over 24 atoms, and those with Pr, Nd or a noble gas.", "properties": {"work of separation": {"bar": "missed, with an error in a change of 1.18 J/m², against a bar of 0.45 and 1.44 for predicting no change", "least_change_taken_as_resolved": "1.45 J/m²"}, "contact potential": {"bar": "missed, with an error in a change of 0.41 eV, against a bar of 0.30 and 0.82 for predicting no change", "least_change_taken_as_resolved": "0.45 eV"}}}, "warnings": ["Nothing tests how far the two crystals would react in time, or whether this interface could be grown. Other faces, endings or oxygen contents can give very different values."], "caution": "Some of these results are doubtful; see the notes after them.", "substrate": {"formula": "LaGa2", "space_group": "P6/mmm", "lattice_lengths_A": [4.283, 4.283, 4.457], "face": "(10-12)", "cells_in_the_ending": 1, "outer_planes_before_relaxing": "La, Ga at 0.6 Å, Ga at 1.3 Å, La at 1.9 Å", "on_the_relaxed_bare_face": "each element's outermost atom lies at a depth of 0.0 Å for La and 0.6 Å for Ga", "bare_work_function_eV": 2.64}, "film": {"formula": "IrO2", "space_group": "P4_2/mnm", "lattice_lengths_A": [4.47, 4.47, 3.159], "face": "(110)", "cells_in_the_ending": 1, "outer_planes_before_relaxing": "O, Ir₂O₂ at 1.2 Å, O at 2.4 Å", "on_the_relaxed_bare_face": "each element's outermost atom lies at a depth of 0.0 Å for O and 1.2 Å for Ir", "note": "The lattice lengths are the unstrained crystal's, and the bare levels the strained film's.", "bare_work_function_eV": 6.01}, "fit": "4 cells of IrO₂(110) on 2 of LaGa₂(10-12), with [1-1-2] along [1-210], in 74.1 Å² and 138 atoms; the film is strained by −3.2% and −4.2% in the plane and +1.6% along its normal", "values": {"work_of_separation_J_per_m2": 3.87, "shortest_distance_across_A": 2.06, "contact_potential_eV": 3.37}, "standard_errors": {}, "definitions": {"work_of_separation_J_per_m2": "The energy to part the interface into two relaxed slabs, with the film still strained.", "shortest_distance_across_A": "The shortest distance between an atom of the substrate and one of the film.", "contact_potential_eV": "The film's work function less the substrate's, on the bare faces that join."}, "search": ["the learned potential PET-MAD, with D3's dispersion, relaxed 32 placings of 2 pairs of endings, and has a work of separation of 3.48 J/m² for this one", "LaGa₂ ends, before relaxing and in one cell of its face, in La, Ga at 0.6 Å, Ga at 1.3 Å, La at 1.9 Å", "IrO₂ ends, before relaxing and in one cell of its face, in O, Ir₂O₂ at 1.2 Å, O at 2.4 Å"], "other_endings": ["in the same DFT with LaGa₂ ending in Ga, Ga at 0.6 Å, La at 1.3 Å, Ga at 1.9 Å, which ranks 0.71 J/m² behind: contact potential +1.90 eV and work of separation 3.18 J/m², with a bare work function of 4.11 eV for LaGa₂ and O–Ga nearest across (its joined cell's furthest atom, of Ga, moved 3.11 Å; less sure, for a rearranged joined cell and the start of a reaction or of mixing)"], "bonding": "shortest distance across 2.06 Å (O–Ga, the film's atom first); contacts within 1.17 times their covalent radii and 0.7 Å of both atoms' shortest: O–Ga 2.7 per nm² at 2.06–2.19 Å, O–La 18.9 per nm² at 2.28–2.98 Å, Ir–Ga 1.3 per nm² at 2.51 Å, Ir–La 4.0 per nm² at 2.90–3.00 Å", "structure": {"cell_A": [[8.566, 0.0, 0.0], [0.0, 8.654, 0.0], [0.0, 0.0, 38.4]], "symbols": "Ga Ga La Ga Ga La Ga Ga La Ga Ga La Ga Ga La Ga Ga La Ga Ga La Ga Ga La Ga Ga La Ga Ga La Ga Ga La Ga Ga La Ga Ga La Ga Ga La O Ir Ir O O O O Ir Ir O O O O Ir Ir O O O O Ir Ir O O O O Ir Ir O O O O Ir Ir O O O O Ir Ir O O O O Ir Ir O O O O Ir Ir O O O O Ir Ir O O O O Ir Ir O O O O Ir Ir O O O O Ir Ir O O O O Ir Ir O O O O Ir Ir O O O O Ir Ir O O O", "substrate_atoms": 42, "positions_from_the_learned_potential_A": [[2.14, 8.52, 6.66], [8.56, 1.04, 7.2], [4.28, 6.6, 7.37], [4.28, 3.38, 8.2], [2.14, 4.51, 8.8], [2.14, 1.42, 9.41], [2.14, 6.85, 9.69], [8.56, 7.81, 10.55], [4.29, 4.63, 11.25], [4.28, 1.32, 11.83], [2.14, 2.38, 12.46], [2.14, 7.77, 13.1], [2.14, 4.48, 14.14], [8.56, 5.73, 14.33], [4.26, 2.33, 14.83], [4.29, 7.74, 15.71], [2.16, 0.45, 15.88], [2.33, 6.29, 18.31], [1.98, 3.24, 16.83], [8.22, 3.57, 18.52], [0.08, 0.65, 18.47], [6.42, 8.52, 6.66], [4.28, 1.04, 7.2], [8.56, 6.6, 7.37], [8.56, 3.38, 8.2], [6.42, 4.51, 8.8], [6.43, 1.42, 9.41], [6.42, 6.85, 9.69], [4.28, 7.81, 10.55], [0.0, 4.63, 11.25], [8.57, 1.32, 11.83], [6.42, 2.38, 12.46], [6.42, 7.77, 13.1], [6.42, 4.47, 14.13], [4.28, 5.76, 14.26], [0.01, 2.35, 14.77], [0.05, 7.78, 15.67], [6.47, 0.41, 15.9], [6.47, 6.12, 17.58], [6.44, 3.0, 16.78], [4.21, 3.76, 17.8], [4.64, 0.59, 18.47], [2.22, 5.04, 31.74], [4.53, 2.7, 30.46], [1.32, 3.79, 30.57], [2.64, 2.43, 30.9], [4.29, 0.79, 30.26], [2.48, 4.77, 29.28], [4.4, 2.83, 28.53], [2.35, 4.9, 27.32], [3.41, 1.66, 27.3], [4.72, 0.32, 27.39], [2.1, 3.0, 27.23], [4.49, 2.74, 26.05], [2.35, 4.9, 25.34], [4.48, 2.74, 24.06], [1.28, 3.82, 24.09], [2.58, 2.48, 24.12], [4.25, 0.82, 24.05], [2.4, 4.89, 22.88], [4.35, 2.84, 22.07], [2.31, 4.85, 20.68], [3.34, 1.66, 20.83], [4.69, 0.26, 20.84], [2.02, 2.98, 20.6], [4.5, 2.69, 19.45], [0.08, 2.87, 31.74], [2.39, 0.54, 30.46], [7.74, 1.63, 30.57], [0.5, 0.27, 30.9], [2.15, 7.28, 30.26], [0.34, 2.61, 29.28], [2.26, 0.66, 28.53], [0.21, 2.74, 27.32], [1.27, 8.15, 27.3], [2.58, 6.82, 27.39], [8.53, 0.83, 27.23], [2.34, 0.58, 26.05], [0.21, 2.74, 25.34], [2.35, 0.57, 24.09], [7.7, 1.65, 24.09], [0.44, 0.32, 24.13], [2.11, 7.31, 24.05], [0.26, 2.68, 22.86], [2.3, 0.59, 22.12], [0.12, 2.8, 20.83], [1.29, 8.12, 20.86], [2.63, 6.76, 20.77], [8.52, 0.86, 20.77], [2.36, 0.47, 19.38], [6.5, 0.71, 31.74], [0.24, 7.03, 30.46], [5.6, 8.12, 30.57], [6.93, 6.76, 30.9], [0.01, 5.11, 30.26], [6.77, 0.45, 29.28], [0.12, 7.15, 28.53], [6.63, 0.57, 27.32], [7.69, 5.99, 27.3], [0.44, 4.65, 27.39], [6.39, 7.32, 27.23], [0.2, 7.07, 26.05], [6.63, 0.57, 25.34], [0.2, 7.07, 24.08], [5.55, 8.13, 24.08], [6.86, 6.81, 24.11], [8.53, 5.15, 24.03], [6.65, 0.52, 22.89], [0.11, 7.16, 22.11], [6.6, 0.6, 20.69], [7.68, 6.06, 20.77], [0.42, 4.71, 21.2], [6.42, 7.39, 19.88], [0.31, 7.01, 19.33], [4.36, 7.2, 31.74], [6.67, 4.86, 30.46], [3.46, 5.95, 30.57], [4.78, 4.59, 30.9], [6.43, 2.95, 30.26], [4.63, 6.94, 29.28], [6.54, 4.99, 28.53], [4.49, 7.06, 27.32], [5.55, 3.83, 27.3], [6.86, 2.49, 27.39], [4.24, 5.16, 27.23], [6.63, 4.9, 26.05], [4.49, 7.06, 25.34], [6.63, 4.91, 24.04], [3.43, 5.99, 24.07], [4.73, 4.65, 24.1], [6.39, 2.99, 24.02], [4.51, 7.04, 22.84], [6.49, 5.07, 22.05], [4.51, 7.01, 20.31], [5.51, 3.85, 20.78], [6.79, 2.5, 21.22], [4.18, 5.09, 19.95], [6.81, 4.8, 19.44]], "relaxed_positions_A": [[2.14, 8.52, 6.66], [8.56, 1.04, 7.2], [4.28, 6.6, 7.37], [4.28, 3.38, 8.2], [2.14, 4.51, 8.8], [2.14, 1.42, 9.41], [2.14, 6.85, 9.69], [8.56, 7.81, 10.55], [4.29, 4.63, 11.25], [4.28, 1.32, 11.83], [2.14, 2.38, 12.46], [2.14, 7.77, 13.1], [2.12, 4.5, 14.13], [8.54, 5.74, 14.29], [4.21, 2.37, 14.88], [4.3, 7.72, 15.78], [2.15, 0.38, 15.96], [2.22, 6.32, 18.28], [2.05, 3.24, 16.98], [8.35, 3.68, 18.55], [0.19, 0.7, 18.53], [6.42, 8.52, 6.66], [4.28, 1.04, 7.2], [8.56, 6.6, 7.37], [8.56, 3.38, 8.2], [6.42, 4.51, 8.8], [6.43, 1.42, 9.41], [6.42, 6.85, 9.69], [4.28, 7.81, 10.55], [0.0, 4.63, 11.25], [8.57, 1.32, 11.83], [6.42, 2.38, 12.46], [6.42, 7.77, 13.1], [6.41, 4.45, 14.22], [4.28, 5.74, 14.27], [0.02, 2.34, 14.83], [0.0, 7.8, 15.68], [6.44, 0.49, 15.82], [6.52, 6.38, 18.09], [6.4, 3.16, 16.87], [4.21, 3.94, 18.03], [4.48, 0.73, 18.41], [2.24, 4.93, 31.85], [4.55, 2.59, 30.57], [1.34, 3.68, 30.68], [2.66, 2.32, 31.01], [4.31, 0.68, 30.37], [2.51, 4.66, 29.38], [4.42, 2.72, 28.64], [2.37, 4.79, 27.42], [3.43, 1.55, 27.41], [4.74, 0.22, 27.5], [2.12, 2.89, 27.34], [4.51, 2.63, 26.16], [2.37, 4.79, 25.44], [4.51, 2.63, 24.18], [1.29, 3.72, 24.17], [2.6, 2.38, 24.16], [4.28, 0.72, 24.2], [2.28, 4.91, 22.91], [4.48, 2.64, 22.22], [2.48, 4.75, 20.83], [3.41, 1.54, 20.98], [4.75, 0.13, 20.88], [2.11, 2.89, 20.83], [4.52, 2.69, 19.63], [0.1, 2.76, 31.85], [2.41, 0.43, 30.57], [7.76, 1.52, 30.68], [0.52, 0.16, 31.01], [2.17, 7.17, 30.37], [0.36, 2.5, 29.38], [2.28, 0.55, 28.64], [0.23, 2.63, 27.42], [1.29, 8.04, 27.41], [2.6, 6.71, 27.5], [8.55, 0.72, 27.34], [2.37, 0.47, 26.16], [0.23, 2.63, 25.44], [2.37, 0.47, 24.19], [7.73, 1.54, 24.17], [0.47, 0.21, 24.18], [2.13, 7.21, 24.2], [0.23, 2.62, 22.92], [2.43, 0.38, 22.22], [0.2, 2.61, 20.79], [1.4, 7.94, 20.96], [2.83, 6.67, 20.58], [8.59, 0.63, 20.98], [2.41, 0.37, 19.53], [6.52, 0.6, 31.85], [0.27, 6.92, 30.57], [5.62, 8.01, 30.68], [6.95, 6.65, 31.01], [0.03, 5.0, 30.37], [6.79, 0.34, 29.38], [0.14, 7.05, 28.64], [6.66, 0.46, 27.42], [7.71, 5.88, 27.41], [0.46, 4.54, 27.5], [6.41, 7.22, 27.34], [0.22, 6.96, 26.16], [6.65, 0.46, 25.44], [0.23, 6.95, 24.18], [5.57, 8.03, 24.19], [6.89, 6.7, 24.18], [8.55, 5.05, 24.21], [6.66, 0.4, 22.93], [0.24, 6.94, 22.2], [6.67, 0.15, 20.96], [7.56, 6.07, 20.94], [0.49, 4.6, 20.59], [6.61, 8.65, 18.86], [0.22, 6.99, 19.45], [4.38, 7.09, 31.85], [6.69, 4.76, 30.57], [3.48, 5.84, 30.68], [4.81, 4.48, 31.01], [6.46, 2.84, 30.37], [4.65, 6.83, 29.38], [6.56, 4.88, 28.64], [4.51, 6.95, 27.42], [5.57, 3.72, 27.41], [6.88, 2.38, 27.5], [4.27, 5.05, 27.34], [6.65, 4.79, 26.16], [4.51, 6.95, 25.44], [6.65, 4.79, 24.18], [3.44, 5.88, 24.17], [4.74, 4.54, 24.15], [6.41, 2.88, 24.17], [4.53, 6.96, 22.94], [6.73, 4.78, 22.2], [4.84, 6.87, 20.73], [5.67, 3.64, 20.99], [6.88, 2.19, 20.9], [4.42, 5.01, 20.87], [6.76, 4.72, 19.64]], "largest_force_eV_per_A": 0.078}, "notes_on_the_results": {"warnings": ["The joined cell has rearranged, moving an atom of La in LaGa₂ by 1.6 Å and an atom of O in IrO₂ by 2.6 Å, and another search could end elsewhere.", "The crystals have begun to react or mix, and the values include that. These atoms have lost at least half of their shortest bonds to their own crystal, and are bonded to the other: 1 O of IrO₂ (from Ir to La)."]}, "run_times": ["structure search with the learned potential PET-MAD and D3 (138 atoms): 372 s on 16 vCPUs (AMD EPYC).", "r²SCAN+rVV10 relaxation of a slab in our DFT code, 5 runs (42 to 138 atoms): 68 to 503 s each on 16 vCPUs (AMD EPYC).", "r²SCAN+rVV10 single point of a slab in our DFT code, 5 runs (42 to 138 atoms): 38 to 305 s each on 16 vCPUs (AMD EPYC)."]}